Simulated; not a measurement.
{"formula": "CsTlSnS3", "space_group": "P-1", "property": "spin–orbit splittings at the band edges", "method": {"name": "r²SCAN with spin–orbit coupling", "program": "dft", "known_error": "In our tests on 11 semiconductors with no atom heavier than tellurium, r²SCAN's split-off energies were typically 5% under the measured ones (in Carrier and Wei, arXiv:cond-mat/0403409), while its gaps are usually too narrow, and its spin splittings have had only one test against measurement (Sakano et al., arXiv:1205.3005)."}, "notes": ["The bands, and so the gap, were made self-consistent with spin–orbit coupling, with no atom moved.", "The crystal has an inversion, which with time reversal keeps every level twofold, so no band's spins are split.", "Coordinates of k are in the reciprocal axes of the conventional cell.", "The remaining notes are on the crystal's structure and ground state.", "The gap in r²SCAN+rVV10 is typically 20 to 30% too narrow, by our tests."], "values": {"r²SCAN_gap_without_the_coupling_eV": 2.22, "r²SCAN_gap_with_the_coupling_eV": 2.19, "valence_top_at": "zone-boundary point k = (0.5, 0.5, 0.5)", "conduction_bottom_at": "near k = (0, 0.02, 0.33)", "valence_spin_splitting_meV": 0, "valence_spin_splitting_coefficient_α_eV_Å": 0, "conduction_spin_splitting_meV": 0, "conduction_spin_splitting_coefficient_α_eV_Å": 0}, "structure": {"cell": {"a": 7.035, "b": 7.435, "c": 8.817, "alpha": 75.19, "beta": 67.4, "gamma": 65.79}, "sites": [["Cs", "2i", 0.2159, 0.4302, 0.1722], ["Tl", "2i", 0.4173, 0.8024, 0.3853], ["Sn", "2i", 0.128, 0.9511, 0.8018], ["S", "2i", 0.164, 0.1911, 0.5716], ["S", "2i", 0.2547, 0.9821, 0.0163], ["S", "2i", 0.3001, 0.6206, 0.7388]], "relaxed_in": "r²SCAN+rVV10", "starting_structure": "a guess, made by putting other elements into another crystal's structure, and relaxing or resizing it with learned potentials"}, "ground_state": {"method": "r²SCAN+rVV10", "program": "dft", "energy_above_hull_meV_per_atom": 9, "magnetic_order": "none"}, "notes_on_the_results": {"notes": ["Without the coupling, neither edge is a threefold level that lies clear of the other bands, so no split-off energy is given."]}, "run_times": {"this_property": ["r²SCAN single point (12 atoms, 36 k-points): 10 s on 4 vCPUs (AMD EPYC).", "r²SCAN single point (12 atoms, 120 k-points): 12 s on 16 vCPUs (Intel Xeon).", "r²SCAN single point with band energies, 3 runs (12 atoms, 36 k-points): from 5 s (bands at 30 k-points) to 10 s (bands at 105 k-points) on 16 vCPUs, summing to 24 s.", "r²SCAN+SOC single point with band energies (12 atoms, 36 k-points, with a search for the band edges over many further k-points): 20 s on 16 vCPUs (Intel Xeon).", "Together these used 16 vCPU-minutes."]}}